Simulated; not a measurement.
{"formula": "LaAu3Ga7", "space_group": "R-3c", "property": "Bader charges", "method": {"name": "r²SCAN, with Bader's analysis of the density", "program": "our DFT code", "known_error": "In our tests on over 100 crystals, our DFT code's and VASP's mean charges of an element differed by 0.01 e in the median, and by about 0.3 e at most, in perchlorates, where our DFT code's match a calculation with all the electrons."}, "notes": ["Sites are numbered by element in the order of the structure's list, and are given only where an element's atoms differ by 0.05 e or more.", "A Bader charge is not an oxidation state: in a salt it's usually smaller, and in an alloy it also counts how the atoms share the space.", "Our own script averages the atoms' charges, and gives any maximum of the density on a bond between two like atoms of a non-metal or metalloid to those atoms.", "Electrons between the atoms, as in an electride, count as an atom's unless the density has a maximum there.", "The values leave out spin–orbit coupling."], "values": {"mean_charges_e": {"La": 1.55, "Au": -1.17, "Ga": 0.28}, "charges_of_unlike_sites_e": {"Ga1": 0.47, "Ga2": 0.25}, "mean_basin_volumes_Å3": {"La": 21.3, "Au": 23.9, "Ga": 16.2}}, "structure": {"cell": {"a": 8.241, "c": 21.061}, "sites": [["La", "6b", 0, 0, 0], ["Au", "18e", 0.3135, 0, 0.25], ["Ga", "6a", 0, 0, 0.25], ["Ga", "36f", 0.0126, 0.2041, 0.1351]], "relaxed_in": "r²SCAN", "starting_structure": "a calculated one from the Alexandria database"}, "ground_state": {"method": "r²SCAN", "program": "our DFT code", "energy_above_hull_meV_per_atom": 11, "magnetic_order": "none"}, "run_times": {"this_property": ["Our DFT code, r²SCAN single point with Bader charges (22 atoms, 6×6×6 k-mesh): 29 s on 16 vCPUs (Intel Xeon)."]}}